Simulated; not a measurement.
{"material": "amorphous As₃₉Ge₃₀Te₃₁", "family": "selector and phase-change alloys", "design": {"base": "Ge", "second": "As", "second_percent": 39, "third": "Te", "third_percent": 31, "fourth": null, "fourth_percent": 0}, "nominal_atomic_percent": {"As": 39.0, "Ge": 30.0, "Te": 31.0}, "method": "One cell of this glass, which learned potentials quenched from the melt and DFT then relaxed. One cell's values scatter about the glass's. The melts were cooled under a load, which was chosen to bring six trial glasses near their measured densities. So fast a quench leaves more disorder than a real glass has, and the composition may really crystallise or unmix. VASP then calculated the cells in r²SCAN+rVV10 at one k-point, without spin. A cell counts as relaxed if no force is over 0.15 eV/Å. A learned potential proposes how the ions follow a strain or a field, and directions in which it slides are pinned. That can leave one cell's modulus a fifth too high. The moduli are Voigt's averages, an upper bound. Neighbours are counted within 0.4 Å of the sum of their covalent radii but not across four-membered rings, and their means are over the atoms. The mean bond length averages each kind of bond's median. The formation energy is from the elements' crystals and molecules, whose runs had their own cutoff and k-meshes, with no correction. The electrons' responses are plain r²SCAN's. The spectrum is of independent electrons on a finer mesh, with the empty bands raised by HSE06's shift. Tauc's line is fitted where α is 100,000 to 400,000 per cm. The index is at 1550 nm, from that spectrum alone. The index leaves out the defects' absorption, below the Tauc gap or under 0.25 eV in r²SCAN. A nearly gapless cell's index can be a fifth from the others'.", "check_against_measurements": {"summary": "Against measurements on chalcogenide films and glasses, this method's mean error, and its root-mean-square error in a change, were: density 3% low and 4% (32 cases, and 1 with no value); Young's modulus 14% low and 20% (32 cases); index 7% high and 11% (18 cases); dielectric constant κ 4% high and 24% (8 cases, and 2 with no value); Tauc gap 22% low and 29% (27 cases). Over amorphous materials of all sorts, they were 1% high and 2% for 50 bond lengths, and 1% high and 13% for 53 coordination numbers. Between like materials the Tauc gap did no better than predicting no change. There were too few cases to judge dielectric constant κ. No formation energy or thermal conductivity was compared.", "properties": {"density": {"bar": "met", "least_change_taken_as_resolved": "10%"}, "Young's modulus": {"bar": "missed, with an error in a change of 20%, against a bar of 13% and 44% for predicting no change", "least_change_taken_as_resolved": "22%"}, "refractive index": {"bar": "missed, with an error in a change of 11%, against a bar of 3.5% and 22% for predicting no change", "least_change_taken_as_resolved": "13%"}, "mean bond length": {"bar": "missed, with an error in a change of 2.7% among films, against a bar of 2% and 22% for predicting no change", "least_change_taken_as_resolved": "4%"}, "mean coordination number": {"bar": "missed, with an error in a change of 13% (15% among films), against a bar of 10% and 69% for predicting no change", "least_change_taken_as_resolved": "17%"}}, "failed": {"Tauc gap, between like materials": "an error in a change of 29%, against a bar of 9% and 24% for predicting no change"}}, "atoms_in_the_cell": {"As": 38, "Ge": 29, "Te": 30}, "density_g_per_cm3": 5.167, "youngs_modulus_gpa": 29.566, "mean_coordination": 2.99, "mean_bond_length_angstrom": 2.554, "formation_energy_ev_per_atom": 0.081, "refractive_index": 4.229, "tauc_gap_ev": 0.691, "bulk_modulus_gpa": 19.423, "shear_modulus_gpa": 11.862, "electronic_dielectric_constant": 14.223, "hse06_gap_between_levels_at_gamma_ev": 0.863, "failures": [], "structure_from_the_learned_potential": {"cubic_cell_side_angstrom": 14.152, "positions_angstrom": {"As": [[9.669, 12.23, 12.093], [0.591, 2.527, 9.548], [0.684, 3.842, 11.675], [4.953, 4.579, 5.159], [12.577, 12.132, 9.494], [12.611, 13.574, 7.489], [7.237, 9.293, 12.598], [5.422, 2.614, 3.805], [1.801, 10.796, 7.374], [7.657, 6.319, 10.196], [2.405, 0.719, 7.437], [6.921, 6.677, 3.869], [1.893, 7.694, 14.065], [6.737, 9.526, 0.862], [1.811, 5.996, 9.537], [11.162, 0.559, 10.592], [7.807, 3.18, 3.401], [14.077, 1.961, 13.145], [0.441, 12.776, 10.747], [5.246, 12.8, 4.336], [4.287, 8.571, 11.32], [1.273, 7.454, 2.256], [2.729, 13.532, 5.409], [2.475, 8.37, 9.647], [7.452, 6.83, 12.598], [14.004, 3.521, 2.496], [5.079, 6.967, 7.25], [10.719, 10.435, 2.85], [11.057, 1.239, 8.252], [0.211, 8.966, 10.478], [9.61, 9.915, 12.99], [0.805, 12.011, 5.468], [8.674, 10.231, 4.243], [5.701, 4.568, 7.526], [4.858, 1.122, 7.707], [7.412, 12.1, 3.171], [8.997, 1.126, 1.374], [10.785, 12.126, 6.576]], "Ge": [[7.037, 12.131, 0.664], [12.531, 3.186, 8.642], [1.786, 10.922, 3.519], [2.086, 12.796, 8.855], [2.712, 6.178, 7.264], [5.719, 13.086, 8.303], [3.891, 6.299, 0.656], [8.119, 8.421, 2.64], [11.84, 6.824, 3.448], [4.163, 9.4, 0.858], [8.565, 5.022, 4.902], [4.956, 6.523, 12.567], [6.568, 0.803, 12.475], [5.826, 0.829, 5.428], [13.61, 0.878, 10.983], [8.978, 13.936, 3.51], [13.603, 5.84, 1.993], [13.79, 10.301, 8.44], [12.308, 9.14, 4.251], [5.8, 7.834, 9.5], [2.058, 12.761, 1.92], [9.139, 8.165, 9.402], [3.174, 7.012, 3.813], [3.007, 3.266, 12.341], [0.029, 9.497, 2.656], [10.417, 2.628, 11.645], [7.197, 12.589, 11.71], [12.004, 9.889, 6.67], [11.07, 4.934, 4.816]], "Te": [[10.291, 7.557, 1.461], [5.753, 11.285, 6.403], [11.587, 2.947, 3.252], [3.092, 3.784, 0.716], [6.94, 5.116, 1.781], [10.293, 7.899, 7.044], [1.309, 7.702, 5.714], [4.657, 4.595, 10.853], [2.11, 0.843, 3.3], [13.546, 10.302, 0.244], [6.38, 0.957, 0.999], [10.976, 8.652, 11.162], [11.383, 12.829, 4.058], [4.067, 9.591, 3.584], [3.924, 0.874, 11.822], [13.842, 12.996, 0.862], [13.101, 4.601, 6.544], [4.249, 11.974, 10.129], [7.291, 9.971, 9.175], [7.823, 3.045, 11.752], [8.019, 13.597, 9.323], [8.442, 0.944, 5.772], [11.725, 2.775, 13.903], [8.293, 4.637, 7.429], [13.553, 6.64, 13.629], [9.899, 12.861, 0.496], [11.203, 4.708, 10.285], [2.562, 3.89, 5.936], [13.571, 6.966, 8.907], [3.958, 12.063, 0.24]]}}, "structure_relaxed_by_dft": {"cubic_cell_side_angstrom": 14.132, "positions_angstrom": {"As": [[9.76, 12.179, 12.08], [0.583, 2.506, 9.56], [0.649, 3.86, 11.663], [4.956, 4.578, 5.073], [12.571, 12.106, 9.51], [12.596, 13.565, 7.512], [7.201, 9.285, 12.567], [5.37, 2.56, 3.747], [1.845, 10.84, 7.365], [7.595, 6.297, 10.114], [2.442, 0.778, 7.438], [6.846, 6.556, 3.691], [1.919, 7.702, 14.005], [6.716, 9.506, 0.853], [1.765, 5.888, 9.519], [11.171, 0.557, 10.647], [7.765, 3.096, 3.296], [14.091, 1.974, 13.189], [0.47, 12.75, 10.741], [5.212, 12.84, 4.376], [4.308, 8.591, 11.265], [1.248, 7.446, 2.208], [2.713, 13.584, 5.347], [2.456, 8.274, 9.634], [7.523, 6.802, 12.527], [14.094, 3.517, 2.488], [5.074, 6.999, 7.168], [10.646, 10.382, 2.855], [11.009, 1.236, 8.323], [0.22, 8.984, 10.475], [9.577, 9.877, 13.008], [0.803, 12.057, 5.494], [8.624, 10.107, 4.283], [5.699, 4.574, 7.45], [4.86, 1.22, 7.739], [7.396, 12.033, 3.275], [8.925, 1.173, 1.514], [10.805, 12.07, 6.571]], "Ge": [[7.014, 12.118, 0.774], [12.508, 3.172, 8.655], [1.739, 11.001, 3.472], [2.121, 12.818, 8.85], [2.691, 6.184, 7.25], [5.678, 13.118, 8.334], [3.985, 6.336, 0.659], [8.099, 8.334, 2.595], [11.835, 6.762, 3.414], [4.137, 9.442, 0.818], [8.583, 4.996, 4.732], [5.004, 6.541, 12.495], [6.616, 0.774, 12.491], [5.847, 0.875, 5.467], [13.616, 0.876, 11.025], [8.971, 13.875, 3.6], [13.582, 5.799, 1.907], [13.821, 10.295, 8.432], [12.274, 9.076, 4.246], [5.816, 7.894, 9.423], [1.92, 12.84, 1.827], [9.162, 8.102, 9.365], [3.08, 6.991, 3.852], [2.975, 3.293, 12.327], [0.006, 9.503, 2.66], [10.423, 2.639, 11.693], [7.251, 12.509, 11.64], [12.056, 9.819, 6.666], [11.111, 4.845, 4.792]], "Te": [[10.286, 7.512, 1.419], [5.563, 11.307, 6.437], [11.697, 2.83, 3.3], [3.122, 3.837, 0.718], [6.993, 4.994, 1.592], [10.323, 7.821, 7.007], [1.231, 7.719, 5.706], [4.57, 4.64, 10.777], [1.893, 0.913, 3.309], [13.396, 10.273, 0.259], [6.341, 0.881, 1.057], [10.936, 8.543, 11.223], [11.4, 12.77, 4.075], [3.983, 9.585, 3.544], [3.956, 0.901, 11.884], [13.61, 13.008, 0.786], [13.187, 4.61, 6.614], [4.243, 11.924, 10.136], [7.387, 9.978, 9.064], [7.842, 3.085, 12.005], [8.026, 13.573, 9.303], [8.465, 1.051, 5.79], [11.713, 2.744, 13.966], [8.318, 4.633, 7.286], [13.573, 6.62, 13.519], [9.833, 12.809, 0.5], [11.266, 4.731, 10.36], [2.556, 3.917, 5.849], [13.531, 6.979, 8.875], [3.966, 12.165, 0.319]]}}, "run_times": ["melt and quench on a learned NEP in LAMMPS, and an anneal on PET-MAD-S 1.6, 6 runs (97 to 103 atoms): 787 to 940 s each on 4 vCPUs (Intel Xeon).", "r²SCAN+rVV10 relaxation in VASP, 6 runs (97 to 103 atoms): 391 to 765 s each on 16 vCPUs (AMD EPYC, Intel Xeon).", "r²SCAN response to a field in VASP, 3 runs (97 to 103 atoms): 1,780 to 2,891 s each on 16 vCPUs (AMD EPYC, Intel Xeon).", "r²SCAN+rVV10 force constants in VASP, 3 runs (97 to 103 atoms): 829 to 911 s each on 16 vCPUs (AMD EPYC).", "r²SCAN+rVV10 elastic constants in VASP, 6 runs (97 to 103 atoms): 825 to 1,543 s each on 16 vCPUs (AMD EPYC, Intel Xeon).", "HSE06 levels in VASP, 4 runs (97 to 103 atoms): 139 to 246 s each on 16 vCPUs (AMD EPYC, Intel Xeon).", "r²SCAN optical spectrum in VASP, 4 runs (97 to 103 atoms): 341 to 645 s each on 16 vCPUs (AMD EPYC, Intel Xeon).", "r²SCAN response to a field in VASP, with no result: 8,187 s on 16 vCPUs (AMD EPYC)."]}